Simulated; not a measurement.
{"material": "amorphous In₅₇Ga₃₃Al₁₀ oxide", "nominal_atomic_percent": {"Al": 4.0, "Ga": 13.2, "In": 22.8, "O": 60.0}, "how_its_cells_were_made": "The learned potential PET-MAD-S 1.6 cooled 6 melts of about 100 atoms (starting temperature 3100 to 3400 K) at 68 to 75 K/ps, with its pressure corrected to DFT's, to 45% of their starting temperature, and then to 300 K in a few ps. VASP, in r²SCAN+rVV10 without spin, then relaxed each glass's atoms and volume at 0 K. Springs kept the hot anions from pairing. So fast a quench leaves more disorder than a real glass has, and the composition may really crystallise or unmix.", "cell": "Number 1 of 6. One cell's values scatter about the glass's.", "atoms_in_the_cell": {"Al": 4, "Ga": 13, "In": 23, "O": 60}, "structure": {"method": "A learned potential's quench, last relaxed in r²SCAN+rVV10 by our DFT code.", "cubic_cell_side_angstrom": 10.818, "positions_angstrom": {"Al": [[3.73, 2.05, 7.86], [6.46, 3.3, 9.11], [8.2, 7.4, 3.52], [3.18, 10.79, 2.57]], "Ga": [[6.24, 4.59, 1.0], [4.85, 8.06, 7.29], [2.12, 3.1, 5.2], [7.23, 6.19, 7.62], [0.15, 10.08, 4.01], [5.49, 10.77, 8.49], [3.67, 4.81, 2.82], [10.19, 3.68, 3.18], [9.81, 6.61, 5.56], [0.31, 7.07, 9.69], [6.53, 0.07, 0.77], [9.28, 5.73, 1.05], [8.8, 2.53, 0.47]], "In": [[5.42, 9.56, 3.97], [0.26, 9.63, 7.56], [1.12, 4.2, 0.38], [1.42, 5.53, 7.45], [1.94, 8.28, 1.67], [9.34, 9.11, 0.79], [5.75, 8.05, 1.18], [4.52, 5.16, 5.92], [3.79, 6.07, 10.01], [3.01, 9.83, 9.9], [9.24, 4.3, 8.65], [7.5, 4.36, 5.03], [8.5, 1.03, 3.28], [5.03, 2.19, 3.44], [7.78, 9.06, 6.64], [9.97, 2.23, 6.06], [8.58, 0.44, 8.96], [2.21, 7.68, 4.71], [6.41, 1.7, 6.21], [0.93, 2.04, 8.89], [0.51, 0.73, 1.33], [3.7, 2.41, 0.03], [2.95, 10.61, 5.94]], "O": [[0.77, 6.35, 5.58], [5.61, 6.2, 0.35], [3.07, 4.78, 1.04], [9.71, 0.47, 4.91], [0.37, 8.28, 0.23], [7.19, 4.88, 8.85], [5.21, 10.02, 1.76], [3.36, 8.92, 3.18], [1.65, 5.67, 9.69], [3.98, 0.36, 4.18], [9.67, 6.02, 10.09], [9.76, 0.29, 10.72], [5.46, 4.23, 2.6], [2.28, 10.29, 0.98], [6.56, 7.92, 3.17], [5.87, 8.95, 5.85], [10.3, 3.29, 10.22], [2.36, 1.78, 6.51], [4.6, 0.65, 6.94], [1.47, 0.38, 3.2], [9.18, 9.3, 8.2], [2.74, 4.39, 6.37], [8.84, 7.29, 1.87], [9.02, 5.96, 7.1], [3.32, 8.51, 6.27], [6.41, 5.87, 5.96], [0.7, 8.26, 3.34], [3.11, 3.27, 3.68], [10.76, 4.98, 1.96], [8.8, 5.8, 4.14], [4.0, 0.9, 9.4], [0.81, 7.59, 8.05], [4.04, 1.43, 1.8], [4.17, 6.32, 7.9], [3.61, 6.1, 4.13], [8.07, 4.32, 1.03], [5.37, 2.85, 7.84], [5.59, 3.34, 5.13], [7.16, 0.15, 7.38], [6.6, 0.77, 4.21], [1.05, 9.69, 5.63], [9.75, 10.23, 2.51], [6.68, 7.83, 8.0], [5.48, 3.48, 10.55], [1.66, 10.69, 8.62], [7.35, 9.22, 0.45], [4.62, 9.18, 8.77], [2.77, 3.13, 8.94], [8.11, 3.04, 6.63], [8.04, 2.54, 9.5], [3.42, 7.91, 0.19], [6.57, 0.51, 9.84], [8.91, 8.21, 5.01], [10.02, 2.26, 1.95], [10.26, 1.07, 7.78], [1.62, 2.14, 0.25], [7.46, 1.49, 1.47], [0.14, 3.78, 7.57], [0.37, 3.27, 4.68], [8.61, 3.07, 3.91]]}}, "density": {"method": "The volume that VASP's r²SCAN+rVV10 gave after the learned potential's quench.", "known_error": "It was 4% from the measured density (root mean square) in 45 oxide glasses and dense films.", "g_per_cm3": 6.05}, "thermal_conductivity": {"method": "Calculated by the harmonic theory of Allen and Feldman, in r²SCAN+rVV10 without spin, by our plane-wave PAW DFT code. That relaxed the cell's atoms again at its volume, to 0.003 eV/Å, and found its force constants by perturbation theory, at 500 eV and Γ. They were interpolated to 4×4×4 wavevectors, with the long-ranged forces of the Born charges. A mode's diffusivity sums its couplings to the others by the heat flux, and we gave that sum's delta function a Gaussian's standard deviation of 1.1 meV, which is four spacings of the lower half of the modes. The modes have Bose–Einstein statistics, and the structure is frozen at every temperature. Anharmonicity, the long free paths of sound waves, any electrons' heat and a film's interfaces are left out.", "known_error": "It usually reads low, and it failed its check on films. For about 55 bulk oxide glasses at room temperature, it gave a median 0.8 of the measured value, and 0.65 to 1.1 for eight in ten. About a quarter of those were measured as diffusivities, which we multiplied by our own heat capacities. For 19 oxide and nitride films the median was 0.8 too, but that range was 0.5 to 1.6, and it predicted the changes between one laboratory's films no better than assuming none. In–Zn and In–Ga–Zn oxides read 0.45 to 0.75, and no oxide of Hf or Zr could be checked. Other temperatures are nearly unchecked, and the cold values can be much lower still, as Si₃N₄'s was at 100 K.", "at_300_k_w_per_m_k": 0.762, "along_x_y_and_z_at_300_k_w_per_m_k": [0.822, 0.701, 0.764], "by_temperature_w_per_m_k": {"100 K": 0.419, "150 K": 0.554, "200 K": 0.649, "250 K": 0.716, "300 K": 0.762, "400 K": 0.82, "500 K": 0.851, "600 K": 0.87}}, "dielectric_response": {"method": "Perturbation theory in r²SCAN+rVV10 by our DFT code, on a shifted 2×2×2 mesh, with the ions' part from the harmonic modes at Γ. One soft mode can dominate that part in a cell.", "known_error": "These weren't themselves checked against measurements. In 356 oxide cells both constants were a median 2% above those of a method in VASP, whose static constant erred by about 25% against measured oxides. That one was 1.6 to 1.8 times too high for five of nine films with much La or Zr, and only 0.4 to 0.6 of the four highest measured constants, those of Nb₂O₅, SrTa₂O₆, LaLuO₃ and a bismuth borate.", "electronic_dielectric_constant": 4.05, "static_dielectric_constant": 15.2, "mean_born_charges_e": {"Al": 2.87, "Ga": 2.91, "In": 3.22, "O": -2.06}}, "run_times": ["r²SCAN+rVV10 relaxation, perturbation theory with a field and Allen–Feldman sums in our DFT code (100 atoms): 606 s on 16 vCPUs (AMD EPYC)."]}